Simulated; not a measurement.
{"property": "capture of carriers at a defect's level", "host": "β-Si₃N₄", "formula": "Si3N4", "space_group": "P6_3/m", "defect": "Rh on a site of Si", "symbol": "Rh_Si", "level": "(-4/-5)", "series": ["Capture at the levels of Rh_Si in β-Si₃N₄", "Capture at the (-4/-5) level of Rh_Si in β-Si₃N₄, alone and with a neighbouring defect", "Capture at the (-4/-5) level of defects on a site of Si in β-Si₃N₄", "Capture at the (-4/-5) level of Rh on a cation's site, in several hosts"], "method": "Every value is calculated by DFT, and not measured, in our plane-wave PAW DFT code. Each is under its method's name: the screened hybrid HSE06; DD-r²SCAN, which is r²SCAN with a share of 1/ε∞ = 0.248 of unscreened exact exchange; the middle-range hybrid HISS; or plain r²SCAN, whose gap is too narrow. The cell has 168 sites, on r²SCAN's lattice, with one mean-value k-point and smooth cutoffs centred on 480 eV (HSE06 and HISS) and 510 eV (DD-r²SCAN and r²SCAN). Each charge's start came from a search of many sites, shapes and spins in r²SCAN and HSE06. HSE06 relaxed those starts. To find two states that a downhill path joins, one charge's structure is then given the other charge and relaxed. Each method relaxed both states at those spins, and followed each along the line through the minima, with closed shells kept unpolarised. Lower electronic states were searched for at both minima's structures, and not at the other points. The points take a looser SCF tolerance than the default, which moved a test's energy by under 0.2 meV. Where the carrier leaves its orbital on the defect, the difference of the two curves is extended as a straight line. Levels have Kumagai and Oba's correction (Phys. Rev. B 89, 195205), and count from that method's own band edges. The ions beyond the cell are added, as a second vibration that a point charge displaces, to the relaxation energies, Huang–Rhys factors, light, barriers and cross-sections. Cross-sections follow Alkauskas, Yan and Van de Walle (Phys. Rev. B 90, 075202), on each method's anharmonic curves. All take HSE06's electron–phonon coupling with the bands within 26 meV of the edge, uncorrected for the cell's charge, and a point charge's Sommerfeld factor at HSE06's harmonic mean mass. That analysis is by our own code. There is no spin–orbit coupling, dispersion term, vibrational entropy or narrowing of the gap by vibrations.", "lab_check": {"result": "This kind missed most of the marks that were set before it was compared with measurements. Only its levels passed. The figures are HSE06's, mostly for Si, Ge and GaN, and no gate oxide or silicon nitride was checked.", "levels": "Passed in HSE06 and DD-r²SCAN, and missed in the other two. 55 of 57 were found, and missed by 0.13 eV on average (10% of the gap), and by up to 0.67. DD-r²SCAN's missed by 0.13, HISS's by 0.18 and r²SCAN's by 0.28. Differences within a host missed by 0.14 eV, which is 90% of their mean size, though those over 0.2 eV had the right sign in 93% of pairs. The only three in oxides (Ga₂O₃ and ZnO) were all about 0.4 eV too shallow (34 to 71% of their depth). HSE06's gaps of GaN and AlN are 8% too narrow, and the other hybrids' 5 to 16% too wide. Oxides' gaps may be further off.", "relaxation_energies": "Missed. 20 were too large by 0.17 eV on average (53% of the measured mean), as an offset and not a factor, and the other hybrids' were larger still. In GaN about 0.07 eV of that comes from how the measured ones are defined. Changes within a host were good to 28%, and those over 0.1 eV had the right sign in 96% of pairs. Ten phonon energies were 37% too low, largely as they leave out the ions beyond the cell.", "light": "Missed. All 16 energies were too low, by 0.45 eV on average (17%; DD-r²SCAN's missed by 12% and HISS's by 11%) and by up to 1.3 in ZnO, though changes over 0.2 eV within a host all had the right sign. Ten widths in GaN were within 11% on average, but their order was unreliable.", "cross_sections": "Missed badly. 30 of 44 got a value. The 16 that release under three times their relaxation energy were off by a median factor of 10, and by up to 10⁵. The other 14 were off by a median factor of about 6,000, and by up to 10¹⁰ or more, nearly all too low, as were all 7 at attractive centres.", "barriers": "Missed. The cross-sections' own had a value for only 11, which missed by 0.02 eV on average, or as much as their size. Of the 16 classical barriers on the curves, 8 were under 0.1 eV, and the rest were 0.12 to 2.3 eV. So a high barrier or a small cross-section here doesn't show that the real capture is slow."}, "known_error": "A random sample, of 69 levels of 25 defects, was repeated in HSE06 in a cell about twice as large, at one k-point. In gaps over 2 eV the levels moved by 0.3% of the gap on average, the relaxation energies by 1.5% of their mean and the barriers by 5% of theirs. In narrower gaps those were 1.3%, 7% and 27%, the last mostly in a few cases. Cross-sections typically moved under twofold, but at worst by over 10⁵ (in Ge). By the later, fuller set of those repeats, about one in nine distances between the minima, and one in seven Huang–Rhys factors, moved by 10% or more. Searching 26 crossings in all coordinates changed their barriers by about 20% of their mean, and lowered 5 by over 0.1 eV. In a small cell, VASP's HSE06 repeated 172 sums of the two relaxation energies to 0.3% of their mean in the wider gaps, and to 0.5% in the narrower. In one more it ended in another electronic state, and was 55% higher. A barrier that rests on an extended curve is rough. Searching 47 defects again, with three times the random moves, found a state that was over 0.1 eV lower at 5 of their 154 stable charges (3%), all in oxides.", "definitions": "Q is the mass-weighted distance along the straight line from the higher charge's minimum (x = 0) to the lower's (x = 1). A charge's relaxation energy is its energy at the other's structure above its own minimum. Its phonon energy is from the cell's curvature along Q about that minimum, and its Huang–Rhys factor counts the phonons in its relaxation. A barrier on the curves is the least classical energy at which the two states meet, with the carrier at its band's edge. Tunnelling or a crossing off the line can make a real activation energy far lower, and a repulsive centre's field adds to it. Marcus's is (released − λ)²/4λ, for the mean relaxation energy λ, where the two are within twofold. A capture is inverted if it releases more than the final charge's relaxation energy. Light's energies are vertical ones, between the level and that band's edge. They're given where they lie in the gap and both charges keep the carrier on the defect, and don't show that it glows. A width is at half height, for a Gaussian. It takes one vibration along the line for all those in the cell, and so is narrower than they would give wherever soft and stiff ones both take part. A cross-section is for direct capture by many phonons alone, into one final structure, and is the coefficient over √(3kT/m), with the density-of-states mass. It leaves out capture through excited or hydrogen-like states, other vibrations, Auger capture and light, so a real one can be far larger. The carrier is taken to be in its band, though many oxides trap holes by themselves. A host's atom between the sites, with an empty site beside it, has sometimes just swung aside by about 1 Å, with its bonds whole. A small v is a vacancy.", "notes_with_values_in_HSE06_unless_they_name_another_method": ["Some of these results are doubtful; see the notes after them."], "band_gap_eV": {"HSE06": 5.77, "DD-r²SCAN": 6.95, "HISS": 6.62, "r²SCAN": 4.99}, "level_above_valence_band_eV": {"HSE06": 5.6, "DD-r²SCAN": 6.28, "HISS": 6.37, "r²SCAN": 4.89}, "distance_between_the_minima_u½Å": {"HSE06": 2.06, "DD-r²SCAN": 2.24, "HISS": 2.72, "r²SCAN": 1.76}, "longest_move_of_an_atom_Å": {"HSE06": 0.17, "DD-r²SCAN": 0.19, "HISS": 0.24, "r²SCAN": 0.13}, "part_of_each_relaxation_energy_from_ions_beyond_the_cell_eV": 0.21, "states": [{"charge": -4, "net_spin_μB": 1, "structure_in_HSE06": "One N lies between the sites, with 3 Si at 1.71 to 1.86 Å and 1 Rh at 2.08 Å. One Rh lies 0.68 Å from a 4-fold site of Si, with 4 N at 2.04 to 2.29 Å and 2 Si at 2.24 to 2.53 Å. A 3-fold site of N is empty, 1.10 Å from the N and 1.14 Å from the Rh. Those two atoms are 2.08 Å apart.", "relaxation_energy_eV": {"HSE06": 0.86, "DD-r²SCAN": 0.91, "HISS": 0.99, "r²SCAN": 0.78}, "phonon_energy_meV": {"HSE06": 34, "DD-r²SCAN": 32, "HISS": 29, "r²SCAN": 38}, "Huang_Rhys_factor": {"HSE06": 21.0, "DD-r²SCAN": 23.0, "HISS": 28.0, "r²SCAN": 16.0}}, {"charge": -5, "net_spin_μB": 0, "structure_in_HSE06": "One N lies between the sites, with 3 Si at 1.77 to 1.80 Å and 1 Rh at 2.04 Å. One Rh lies 0.80 Å from a 4-fold site of Si, with 4 N at 2.04 to 2.43 Å and 2 Si at 2.21 to 2.25 Å. A 3-fold site of N is empty, 1.16 Å from the N and 1.02 Å from the Rh. Those two atoms are 2.04 Å apart.", "relaxation_energy_eV": {"HSE06": 0.97, "DD-r²SCAN": 1.06, "HISS": 1.21, "r²SCAN": 0.83}, "phonon_energy_meV": {"HSE06": 44, "DD-r²SCAN": 43, "HISS": 42, "r²SCAN": 44}, "Huang_Rhys_factor": {"HSE06": 19.0, "DD-r²SCAN": 21.0, "HISS": 26.0, "r²SCAN": 16.0}}], "electron_capture": {"reaction": "Rh_Si(-4) + e⁻ → Rh_Si(-5)", "centre": "repulsive", "energy_released_eV": {"HSE06": 0.17, "DD-r²SCAN": 0.68, "HISS": 0.25, "r²SCAN": 0.1}, "barrier_on_the_curves_eV": {"DD-r²SCAN": 0.03}, "Marcus's_barrier_eV": {"HSE06": 0.15, "DD-r²SCAN": 0.02, "HISS": 0.16, "r²SCAN": 0.15}, "absorbed_light_that_frees_the_carrier_eV": {"HSE06": 1.03, "DD-r²SCAN": 1.59, "HISS": 1.25, "r²SCAN": 0.88}, "doubts_on_the_cross_section": "A point charge overstates the repulsion of so heavy or weakly screened a carrier.", "direct_multiphonon_cross_section_at_300_K_cm²": {"HSE06": "under 1e-24", "DD-r²SCAN": "under 1e-24", "HISS": "under 1e-24", "r²SCAN": "under 1e-24"}, "in_HSE06": {"coupling_eV_per_u½Å": 0.014, "coupling_taken_at": "Rh_Si(-5)", "Sommerfeld_factor_at_300_K": 1.8e-09}}, "hole_capture": {"reaction": "Rh_Si(-5) + h⁺ → Rh_Si(-4)", "centre": "attractive", "energy_released_eV": {"HSE06": 5.6, "DD-r²SCAN": 6.28, "HISS": 6.37, "r²SCAN": 4.89}, "barrier_rests_on_an_extended_curve_in": "HSE06 and r²SCAN", "barrier_on_the_curves_eV": {"HSE06": "over 2.5", "DD-r²SCAN": "over 2.5", "HISS": "over 2.5", "r²SCAN": "over 2.5"}, "Marcus's_barrier_eV": {"HSE06": "over 2.5", "DD-r²SCAN": "over 2.5", "HISS": "over 2.5", "r²SCAN": "over 2.5"}, "emitted_light_eV": {"HSE06": 4.74, "DD-r²SCAN": 5.36, "HISS": 5.38, "r²SCAN": 4.11}, "its_width_at_0_K_eV": {"HSE06": 0.53, "DD-r²SCAN": 0.53, "HISS": 0.52, "r²SCAN": 0.52}, "doubts_on_the_cross_section": "In HSE06 the capture releases over three times its relaxation energy, where one vibration gives far too little, and other routes usually take over. An attractive centre often captures much faster through its hydrogen-like states.", "direct_multiphonon_cross_section_at_300_K_cm²": {"HSE06": "under 1e-24", "DD-r²SCAN": "under 1e-24", "HISS": "under 1e-24", "r²SCAN": "under 1e-24"}, "in_HSE06": {"coupling_eV_per_u½Å": 0.024, "coupling_taken_at": "Rh_Si(-4)", "Sommerfeld_factor_at_300_K": 100.0}}, "agreement_between_methods": {"the_level_lies": {"in the gap's upper half": "HSE06, DD-r²SCAN, HISS and r²SCAN"}, "the_lower_barrier_on_the_curves_is": {"the electron's": "HSE06, DD-r²SCAN, HISS and r²SCAN"}, "the_electron's_capture_is": {"not inverted": "HSE06, DD-r²SCAN, HISS and r²SCAN"}, "the_hole's_capture_is": {"inverted": "HSE06, DD-r²SCAN, HISS and r²SCAN"}, "range_of_λ_among_the_hybrids_as_percent_of_its_mean": 18}, "atoms_in_HSE06": {"orbital_that_takes_the_carrier": "By Löwdin's projections at x = 0.5 and one k-point, which can make like atoms differ, it has 67% on Rh1 (mostly d), 9% on N3 (mostly p) and 7% on Si2 (mostly p), and 1% on the half of the atoms that is furthest from the defect.", "bonds_and_near_distances_that_change_most_Å_from_-4_to_-5": ["Si2–Rh1 2.528 → 2.249", "N3–Rh1 2.253 → 2.435", "Si2–N4 1.744 → 1.819", "N1–Si2 1.714 → 1.784", "N1–Si3 1.860 → 1.797", "N5–Si2 1.791 → 1.848"], "columns": "atom | place at x = 0, in Å from the defect's middle | move to x = 1, in Å | moments at x = 0 and 1, in μB | Bader charges likewise", "nearest_atoms": ["Rh1 | -0.46 -0.55 0.78 | -0.01 0.12 -0.07 | 0.70 0.00 | -0.09 -0.60", "N1 | 0.68 0.49 -0.62 | 0.07 -0.05 -0.06 | 0.00 0.00 | -2.23 -2.16", "Si1 | -0.15 -0.88 -1.42 | 0.00 0.01 -0.01 | 0.01 0.00 | 2.98 2.96", "Si2 | -0.30 1.81 -0.12 | -0.09 -0.13 0.05 | 0.05 0.00 | 3.07 2.89", "Si3 | 2.30 1.31 -0.22 | -0.03 -0.02 -0.01 | 0.00 0.00 | 3.17 3.17", "N2 | -1.69 -2.08 1.33 | 0.01 0.06 -0.01 | 0.02 0.00 | -2.22 -2.26", "N3 | 1.24 -1.95 1.24 | 0.04 -0.06 0.07 | 0.08 0.00 | -2.21 -2.28", "N4 | 1.22 2.67 -0.05 | -0.05 -0.05 0.03 | 0.00 0.00 | -2.38 -2.37", "N5 | -1.21 2.34 1.32 | 0.01 0.14 0.06 | 0.03 0.00 | -2.39 -2.39"]}, "curves_in_HSE06": {"columns": "x | Q in u½Å | the cell's energy in eV above its own minimum, of Rh_Si(-4) | of Rh_Si(-5). Brackets mark a point that the curve leaves out, as one charge's electrons are changing their state there or before it, and a dash one that wasn't obtained.", "points": ["-1.98 | -4.08 | 2.621 | (4.967)", "-1.49 | -3.08 | 1.423 | 3.624", "-1.00 | -2.07 | 0.614 | 2.507", "-0.48 | -0.99 | 0.137 | 1.515", "0.00 | 0.00 | 0.000 | 0.767", "0.25 | 0.52 | 0.038 | 0.457", "0.50 | 1.03 | 0.154 | 0.215", "0.75 | 1.55 | 0.356 | 0.057", "1.00 | 2.06 | 0.657 | 0.000", "1.40 | 2.88 | 1.382 | 0.167", "1.74 | 3.59 | 2.306 | 0.629", "2.07 | 4.28 | 3.530 | 1.431", "2.40 | 4.95 | (5.107) | 2.637"]}, "host_crystal": {"primitive_cell_Å": ["0.0000 0.0000 -2.9061", "3.8027 -6.5865 0.0000", "-7.6055 0.0000 0.0000"], "supercell_matrix": [[0, 2, 1], [0, 1, -1], [-4, -1, 0]], "nearest_image_Å": 13.2, "means_over_directions_in_r²SCAN": {"optical_permittivity": 4.02, "static_permittivity": 7.75, "mean_longitudinal_optical_phonon_meV": 130}, "masses_of_one_band_and_valley_in_HSE06": {"electron": {"density_of_states": 0.71, "harmonic_mean": 0.47}, "hole": {"density_of_states": 1.0, "harmonic_mean": 0.96}}}, "notes_on_the_results": {"notes_with_values_in_HSE06_unless_they_name_another_method": ["In HSE06, DD-r²SCAN, HISS and r²SCAN the charge correction of Rh_Si(-4) is large or fits poorly, so the level is less sure.", "In HSE06, DD-r²SCAN, HISS and r²SCAN the charge correction of Rh_Si(-5) is large or fits poorly, so the level is less sure."]}, "run_times": ["HSE06 relaxation and search for lower electronic states in our DFT code, 3 runs (168 atoms): 20 to 30 s each on one H200.", "HSE06 in our DFT code: both charges' relaxations, the points of both curves, and the searches for lower electronic states (168 atoms): 140 s on one H200.", "HSE06 relaxation of the perfect supercell, and band edges in the primitive cell, in our DFT code (168 atoms): 27 s on one H200.", "HSE06 electron–phonon couplings with the band edges in our DFT code (168 atoms): 87 s on one H200.", "DD-r²SCAN in our DFT code: both charges' relaxations, the points of both curves, and the searches for lower electronic states (168 atoms): 177 s on one H200.", "DD-r²SCAN relaxation of the perfect supercell, and band edges in the primitive cell, in our DFT code (168 atoms): 17 s on one H200.", "HISS in our DFT code: both charges' relaxations, the points of both curves, and the searches for lower electronic states (168 atoms): 228 s on one H200.", "HISS relaxation of the perfect supercell, and band edges in the primitive cell, in our DFT code (168 atoms): 37 s on one H200.", "r²SCAN in our DFT code: both charges' relaxations, the points of both curves, and the searches for lower electronic states (168 atoms): 541 s on 32 vCPUs (Intel Xeon).", "r²SCAN relaxation of the perfect supercell, and band edges in the primitive cell, in our DFT code (168 atoms): 12 s on 32 vCPUs (AMD EPYC)."]}